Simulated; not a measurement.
{"formula": "Na2YScTe4", "space_group": "P2/m", "property": "effective masses", "method": {"name": "r²SCAN+rVV10 without spin–orbit coupling or phonons, as the bare bands' conductivity masses, averaged over each edge's carriers at 300 K", "program": "The DFT code and BoltzTraP2 26.3.1", "known_error": "In our tests against HSE06 with spin–orbit coupling, r²SCAN's mean masses were 8% off for the electrons of 12 semiconductors and 13% off for the holes of nine, which were mostly too light."}, "notes": ["A carrier's mass is the harmonic mean over directions.", "The distance to the next band is the least at one k-point, among the states within 0.1 eV of the edge.", "Spin–orbit coupling on its heavy atoms can change the masses markedly.", "The remaining notes are on the crystal's structure and ground state.", "Without spin–orbit coupling, a narrow gap in r²SCAN+rVV10 of a compound of Sb, Te, Hg or Tl can be too wide as well as too narrow.", "With spin–orbit coupling a gap in r²SCAN+rVV10 is usually too narrow, so it needn't be nearer the real one than the gap without."], "values": {"electron_mass_mₑ": 0.65, "electron_masses_by_direction_mₑ": {"along b": 0.48, "at 6° from the normal to the bc plane": 0.64, "at 6° from c": 1.0}, "electron_density_of_states_mass_mₑ": 1.3, "effective_density_of_conduction_states_at_300_K_per_cm3": 3.8e+19, "conduction_bottom_at": "Γ", "distance_to_the_next_conduction_band_eV": 0.01, "hole_mass_mₑ": 0.5, "hole_masses_by_direction_mₑ": {"along a": 0.34, "along b": 0.37, "normal to the ab plane": 2.8}, "hole_density_of_states_mass_mₑ": 0.9, "effective_density_of_valence_states_at_300_K_per_cm3": 2.2e+19, "valence_top_at": "Γ", "distance_to_the_next_valence_band_eV": 0.0}, "structure": {"cell": {"a": 7.464, "b": 4.309, "c": 7.822, "beta": 108.53}, "sites": [["Na", "1a", 0, 0, 0], ["Na", "1e", 0.5, 0.5, 0], ["Y", "1f", 0, 0.5, 0.5], ["Sc", "1g", 0.5, 0, 0.5], ["Te", "2m", 0.2542, 0, 0.7324], ["Te", "2n", 0.2679, 0.5, 0.2739]], "relaxed_in": "r²SCAN+rVV10", "starting_structure": "a calculated one from the Alexandria database"}, "ground_state": {"method": "r²SCAN+rVV10", "program": "dft", "energy_above_hull_meV_per_atom": 8, "magnetic_order": "none"}, "run_times": {"this_property": ["r²SCAN+rVV10 single point with band energies, 5 runs (8 atoms, 36 k-points): from 5 s (bands at 72 k-points) to 19 s (bands at 277 k-points) on 16 vCPUs (Intel Xeon), summing to 49 s.", "BoltzTraP2, band interpolation and Boltzmann transport (8 atoms, 5 bands, 575 irreducible k-points): 4 s on 4 vCPUs (AMD EPYC).", "Together these used 13 vCPU-minutes."]}}